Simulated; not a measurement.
{"material": "amorphous Ga₀.₈B₀.₂O₀.₉₁N₀.₃₉ on GaN", "family": "amorphous insulators on GaN and silicon carbide", "design": {"channel": "GaN", "host": "Ga", "guest": "B", "share": 0.2, "nitrogen": 0.3}, "what": "one cell of amorphous Ga₀.₈B₀.₂O₀.₉₁N₀.₃₉", "formula": "Ga45B11N22O51", "method": "Quenched from the melt with the learned potential PET-MAD, which also gave the vibrations, and relaxed with its cell in r²SCAN (our DFT code). The gap with vibrations is from one snapshot, so its difference from the gap at rest is noisy. A gap is at Γ. It passes over one filled level for every 20 anions, and up to as many empty ones that are spread over fewer than ten atoms. The optical permittivity is from r²SCAN in VASP.", "check_against_measurements": {"summary": "Barriers for holes were compared with 18 photoemission values from three groups, mostly of simple oxides on GaN. A change of insulator within one group's values was 0.63 eV off, against 1.03 eV for predicting no change, but among the metal oxides alone it was hardly better than predicting no change. Barriers for electrons failed the same check (1.6 eV off, no better than no change), and oxynitrides, the interface's own dipole and the other properties are unchecked.", "properties": {"barrier for holes": {"bar": "missed, with an error in a change of 0.63 eV, where 0.5 was allowed and predicting no change gives 1.03", "least_change_taken_as_resolved": "0.65 eV"}}, "failed": {"barrier for electrons": "an error in a change of 1.63 eV, against a bar of 0.50 and 1.60 for predicting no change"}}, "known_limit": "Against 12 measured cases on GaN and SiC, ten of this method's conduction edges were within about 0.8 eV, as often high as low. MgO's was about 3 eV too low, and that of an oxide of Al and Ti 1.5 eV too high. So a change in the barrier for electrons between insulators was no better than predicting none.", "caveats": ["By our own rule, a cell is partly crystallised if its cations' strongest Bragg peak is over half a perfect crystal's. Glassy ones have 0.15 to 0.4 of it, and some lie between.", "The hybrid's gaps of these glasses can miss those of real films by about 2 eV either way. Silica's is 9.9 eV against a measured 8.9 (Afanas'ev and Stesmans, 2000), and MgO's barriers on GaN are 2.3 eV for holes and 0.1 for electrons, against a measured 1.2 and 2.8 (Supardan and colleagues, 2019)."], "quench_ps": 15.0, "partly_crystallised": false, "density_g_cm3": 4.438, "optical_permittivity_zz": 3.577, "gap_ev": {"r2scan": 2.484, "hse06": 3.459, "dielectric_dependent_pbe0": 4.452, "dielectric_dependent_pbe0_with_vibrations": 4.179}, "cations": {"B": {"anions_around": 3.091, "median_bond_angstrom": 1.419}, "Ga": {"anions_around": 4.311, "median_bond_angstrom": 1.91}}, "largest_force_left_ev_angstrom": 0.04, "structure_from_learned_potential": {"lattice_angstrom": [[11.809, 0.0, 0.0], [0.0, 11.809, 0.0], [0.0, 0.0, 11.809]], "sites_fractional": [["O", 0.7501, 0.4778, 0.0781], ["O", 0.1019, 0.2695, 0.9404], ["N", 0.4029, 0.3783, 0.2034], ["Ga", 0.9598, 0.6022, 0.3848], ["N", 0.01, 0.7232, 0.4817], ["Ga", 0.3305, 0.3361, 0.7798], ["N", 0.697, 0.2303, 0.8027], ["N", 0.8763, 0.4699, 0.4482], ["Ga", 0.499, 0.6718, 0.1901], ["O", 0.738, 0.4137, 0.6025], ["O", 0.5487, 0.0557, 0.7788], ["N", 0.4304, 0.9664, 0.3284], ["O", 0.2649, 0.3144, 0.4263], ["N", 0.4235, 0.2805, 0.8875], ["Ga", 0.9887, 0.384, 0.9368], ["O", 0.5363, 0.6343, 0.047], ["O", 0.7233, 0.6878, 0.9553], ["Ga", 0.8328, 0.1713, 0.8777], ["O", 0.9027, 0.522, 0.6475], ["Ga", 0.8708, 0.7301, 0.9202], ["Ga", 0.55, 0.192, 0.8689], ["Ga", 0.6595, 0.0972, 0.1087], ["O", 0.1534, 0.8845, 0.9521], ["Ga", 0.9535, 0.685, 0.6361], ["Ga", 0.3823, 0.0238, 0.1744], ["B", 0.8576, 0.38, 0.3638], ["Ga", 0.1042, 0.1793, 0.8091], ["Ga", 0.8759, 0.5555, 0.1408], ["Ga", 0.923, 0.0755, 0.6417], ["O", 0.631, 0.831, 0.7011], ["N", 0.3571, 0.891, 0.7427], ["B", 0.9189, 0.5221, 0.7798], ["B", 0.3014, 0.8234, 0.6544], ["Ga", 0.9327, 0.8682, 0.4807], ["O", 0.1621, 0.1264, 0.5672], ["Ga", 0.6883, 0.6859, 0.3305], ["O", 0.3601, 0.7221, 0.2249], ["Ga", 0.6901, 0.7784, 0.5631], ["Ga", 0.6608, 0.1197, 0.6828], ["B", 0.8007, 0.9405, 0.9779], ["O", 0.3324, 0.5345, 0.3877], ["N", 0.7743, 0.0267, 0.6419], ["O", 0.5494, 0.8748, 0.9392], ["Ga", 0.5982, 0.5089, 0.5408], ["N", 0.8955, 0.3978, 0.2468], ["B", 0.4825, 0.9477, 0.0006], ["Ga", 0.1397, 0.497, 0.7009], ["N", 0.9549, 0.1479, 0.7767], ["Ga", 0.2445, 0.6227, 0.2799], ["Ga", 0.4649, 0.46, 0.3283], ["B", 0.3127, 0.4358, 0.1344], ["O", 0.5611, 0.1892, 0.0286], ["O", 0.3789, 0.9864, 0.9739], ["N", 0.1011, 0.5373, 0.3206], ["Ga", 0.4261, 0.2788, 0.0487], ["Ga", 0.7164, 0.3862, 0.7806], ["Ga", 0.2666, 0.9421, 0.8695], ["O", 0.0312, 0.4747, 0.8091], ["B", 0.9379, 0.9662, 0.2595], ["B", 0.407, 0.0524, 0.4191], ["N", 0.8051, 0.2734, 0.3998], ["O", 0.1799, 0.2967, 0.7354], ["O", 0.5957, 0.1962, 0.5611], ["O", 0.4731, 0.6406, 0.8154], ["O", 0.6725, 0.0455, 0.2641], ["Ga", 0.787, 0.8974, 0.7324], ["N", 0.8431, 0.803, 0.6108], ["O", 0.1196, 0.0949, 0.1037], ["O", 0.8748, 0.8915, 0.3252], ["Ga", 0.1795, 0.2393, 0.0706], ["Ga", 0.8141, 0.3362, 0.1193], ["B", 0.8431, 0.4668, 0.5631], ["Ga", 0.6403, 0.7813, 0.0475], ["O", 0.7303, 0.2224, 0.1729], ["N", 0.3203, 0.718, 0.6017], ["O", 0.2814, 0.3657, 0.0436], ["O", 0.0019, 0.4686, 0.0697], ["Ga", 0.5936, 0.9147, 0.3017], ["O", 0.7646, 0.0549, 0.9818], ["O", 0.145, 0.0725, 0.3743], ["B", 0.5391, 0.5528, 0.7806], ["O", 0.8474, 0.4473, 0.8398], ["Ga", 0.4566, 0.2609, 0.5114], ["O", 0.0042, 0.9001, 0.1808], ["O", 0.2136, 0.7575, 0.3745], ["Ga", 0.3717, 0.6143, 0.7005], ["O", 0.2591, 0.9277, 0.1845], ["O", 0.1366, 0.4202, 0.5623], ["O", 0.2615, 0.5342, 0.1489], ["Ga", 0.197, 0.458, 0.4238], ["N", 0.8409, 0.8826, 0.8809], ["Ga", 0.6499, 0.5503, 0.9794], ["O", 0.2894, 0.4891, 0.7471], ["N", 0.8434, 0.6564, 0.2717], ["Ga", 0.0551, 0.4191, 0.2163], ["N", 0.1441, 0.2842, 0.2236], ["O", 0.3845, 0.0272, 0.5281], ["Ga", 0.5127, 0.8983, 0.7752], ["Ga", 0.6816, 0.3002, 0.4829], ["O", 0.5102, 0.5214, 0.6652], ["N", 0.6138, 0.7848, 0.2077], ["O", 0.7816, 0.8826, 0.0809], ["O", 0.3397, 0.1696, 0.1464], ["N", 0.5432, 0.3876, 0.451], ["O", 0.9124, 0.6435, 0.7977], ["O", 0.8776, 0.278, 0.9873], ["O", 0.1076, 0.6457, 0.664], ["Ga", 0.1692, 0.7313, 0.5292], ["Ga", 0.8825, 0.7885, 0.1805], ["O", 0.6759, 0.6322, 0.4985], ["Ga", 0.211, 0.2771, 0.5776], ["Ga", 0.3052, 0.2631, 0.2815], ["O", 0.5649, 0.5764, 0.2973], ["B", 0.0987, 0.0663, 0.4799], ["O", 0.9291, 0.6908, 0.0617], ["N", 0.9281, 0.0834, 0.2603], ["N", 0.6155, 0.4871, 0.8412], ["Ga", 0.1321, 0.9406, 0.0907], ["O", 0.5235, 0.9832, 0.1051], ["O", 0.417, 0.1669, 0.3852], ["Ga", 0.2716, 0.0252, 0.6401], ["N", 0.9997, 0.01, 0.5203], ["Ga", 0.0709, 0.143, 0.2524], ["Ga", 0.3179, 0.8487, 0.3102], ["O", 0.2058, 0.8807, 0.6081], ["O", 0.6533, 0.8271, 0.4201], ["Ga", 0.7939, 0.1501, 0.3012], ["O", 0.363, 0.2707, 0.6313], ["O", 0.219, 0.0705, 0.7864]]}, "structure_after_r2scan": {"lattice_angstrom": [[11.831, 0.061, -0.082], [0.061, 11.918, 0.006], [-0.082, 0.006, 11.625]], "sites_fractional": [["O", 0.7491, 0.477, 0.0797], ["O", 0.0971, 0.2682, 0.9404], ["N", 0.4016, 0.3764, 0.2015], ["Ga", 0.9598, 0.6007, 0.386], ["N", 0.0091, 0.7232, 0.4813], ["Ga", 0.3318, 0.338, 0.7802], ["N", 0.6982, 0.2302, 0.8028], ["N", 0.876, 0.4696, 0.4491], ["Ga", 0.4961, 0.673, 0.1892], ["O", 0.7389, 0.4142, 0.6039], ["O", 0.5504, 0.0571, 0.778], ["N", 0.4289, 0.9663, 0.3285], ["O", 0.269, 0.3167, 0.4265], ["N", 0.4261, 0.2816, 0.8885], ["Ga", 0.9858, 0.3831, 0.937], ["O", 0.5374, 0.6351, 0.0459], ["O", 0.7235, 0.6869, 0.9543], ["Ga", 0.8344, 0.17, 0.8796], ["O", 0.902, 0.5242, 0.6485], ["Ga", 0.8701, 0.7301, 0.9218], ["Ga", 0.5522, 0.1936, 0.8692], ["Ga", 0.6612, 0.0961, 0.1116], ["O", 0.1525, 0.8841, 0.9484], ["Ga", 0.9548, 0.6851, 0.6383], ["Ga", 0.3798, 0.0228, 0.1707], ["B", 0.8588, 0.3791, 0.3659], ["Ga", 0.1043, 0.1807, 0.8077], ["Ga", 0.8748, 0.5544, 0.1426], ["Ga", 0.923, 0.0745, 0.641], ["O", 0.6327, 0.8338, 0.7009], ["N", 0.3585, 0.8937, 0.7418], ["B", 0.9196, 0.5225, 0.7807], ["B", 0.3019, 0.8251, 0.6538], ["Ga", 0.9325, 0.8682, 0.4807], ["O", 0.1591, 0.1293, 0.568], ["Ga", 0.6871, 0.6855, 0.3304], ["O", 0.3574, 0.7228, 0.2229], ["Ga", 0.6921, 0.7762, 0.5645], ["Ga", 0.6625, 0.1197, 0.6823], ["B", 0.8004, 0.9394, 0.9801], ["O", 0.3338, 0.5353, 0.3871], ["N", 0.775, 0.0265, 0.6392], ["O", 0.5496, 0.8761, 0.9387], ["Ga", 0.5974, 0.5091, 0.5388], ["N", 0.8964, 0.3965, 0.2481], ["B", 0.4841, 0.9478, 0.0023], ["Ga", 0.1402, 0.4982, 0.7031], ["N", 0.9546, 0.1508, 0.7751], ["Ga", 0.243, 0.6239, 0.2777], ["Ga", 0.465, 0.4604, 0.3256], ["B", 0.31, 0.4342, 0.1309], ["O", 0.561, 0.1863, 0.0307], ["O", 0.3783, 0.9845, 0.9781], ["N", 0.1012, 0.5376, 0.32], ["Ga", 0.4269, 0.2786, 0.0509], ["Ga", 0.7181, 0.3851, 0.7813], ["Ga", 0.2671, 0.9413, 0.8697], ["O", 0.0316, 0.4733, 0.8094], ["B", 0.9385, 0.966, 0.2563], ["B", 0.4063, 0.053, 0.4184], ["N", 0.8088, 0.2726, 0.4042], ["O", 0.1817, 0.2969, 0.7367], ["O", 0.5964, 0.197, 0.5592], ["O", 0.4766, 0.6414, 0.8131], ["O", 0.674, 0.0446, 0.2686], ["Ga", 0.7878, 0.8987, 0.7323], ["N", 0.845, 0.8032, 0.6119], ["O", 0.1181, 0.0946, 0.1], ["O", 0.8767, 0.891, 0.3225], ["Ga", 0.1799, 0.2379, 0.0694], ["Ga", 0.8124, 0.335, 0.1216], ["B", 0.8419, 0.4677, 0.5646], ["Ga", 0.6393, 0.7799, 0.0464], ["O", 0.7302, 0.2218, 0.1754], ["N", 0.319, 0.7199, 0.602], ["O", 0.2778, 0.3641, 0.0403], ["O", 0.0009, 0.4688, 0.0698], ["Ga", 0.5926, 0.915, 0.3015], ["O", 0.7666, 0.0538, 0.9835], ["O", 0.1449, 0.0706, 0.3737], ["B", 0.5395, 0.552, 0.7781], ["O", 0.8485, 0.4483, 0.8413], ["Ga", 0.4564, 0.2625, 0.5098], ["O", 0.003, 0.9005, 0.1761], ["O", 0.2119, 0.7579, 0.3727], ["Ga", 0.3705, 0.614, 0.7001], ["O", 0.2573, 0.9286, 0.1832], ["O", 0.1388, 0.4219, 0.5622], ["O", 0.2609, 0.5328, 0.1474], ["Ga", 0.2006, 0.4596, 0.4241], ["N", 0.8424, 0.8822, 0.8829], ["Ga", 0.6501, 0.5512, 0.9785], ["O", 0.2906, 0.49, 0.7487], ["N", 0.841, 0.6556, 0.2733], ["Ga", 0.0554, 0.4177, 0.2168], ["N", 0.1437, 0.282, 0.2239], ["O", 0.3824, 0.0315, 0.5289], ["Ga", 0.5145, 0.9018, 0.7735], ["Ga", 0.6825, 0.3005, 0.4829], ["O", 0.5069, 0.5203, 0.6618], ["N", 0.6102, 0.7841, 0.2078], ["O", 0.7775, 0.881, 0.0828], ["O", 0.338, 0.1687, 0.143], ["N", 0.544, 0.387, 0.4497], ["O", 0.9142, 0.6429, 0.8006], ["O", 0.876, 0.2778, 0.989], ["O", 0.109, 0.6459, 0.6657], ["Ga", 0.1676, 0.7335, 0.5291], ["Ga", 0.881, 0.7877, 0.1837], ["O", 0.6767, 0.6307, 0.5011], ["Ga", 0.2116, 0.2775, 0.5773], ["Ga", 0.3056, 0.2616, 0.2805], ["O", 0.5632, 0.5769, 0.2975], ["B", 0.0977, 0.0659, 0.4798], ["O", 0.9285, 0.6898, 0.0653], ["N", 0.9283, 0.082, 0.2592], ["N", 0.616, 0.4857, 0.8396], ["Ga", 0.1295, 0.9413, 0.0879], ["O", 0.5258, 0.9838, 0.1075], ["O", 0.4174, 0.1666, 0.3828], ["Ga", 0.2707, 0.0259, 0.6405], ["N", 0.0009, 0.0083, 0.5205], ["Ga", 0.0705, 0.1416, 0.2499], ["Ga", 0.3164, 0.8488, 0.3095], ["O", 0.2061, 0.8828, 0.6058], ["O", 0.6548, 0.8262, 0.4206], ["Ga", 0.7958, 0.149, 0.3048], ["O", 0.3646, 0.2717, 0.6318], ["O", 0.2192, 0.0713, 0.7885]]}, "run_times": ["r²SCAN and HSE06 on the channel's crystal in our DFT code (4 atoms): 11 s on 16 vCPUs (Intel Xeon).", "melt, quench and vibrations of the glass with PET-MAD, 6 runs (129 atoms): 1,015 to 3,380 s each on 4 vCPUs (AMD EPYC, Intel Xeon).", "r²SCAN relaxation of the glass in our DFT code, 6 runs (129 atoms): 356 to 575 s each on 16 vCPUs (Intel Xeon).", "levels of the glass in our DFT code, once with HSE06 and twice with dielectric-dependent PBE0, 6 runs (129 atoms): 550 to 1,030 s each on 16 vCPUs (Intel Xeon).", "melt and quench of the insulator on the channel with PET-MAD, 10 runs (314 atoms): 778 to 2,896 s each on 16 vCPUs (AMD EPYC, Intel Xeon).", "r²SCAN relaxation of the stack in our DFT code, 10 runs (404 atoms): 396 to 1,041 s each on 16 vCPUs (Intel Xeon)."]}